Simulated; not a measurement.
{"formula": "C14H11GdN2O11", "space_group": "P-1", "property": "Mössbauer parameters", "of": {"nucleus": "155Gd"}, "method": {"name": "r²SCAN+rVV10", "program": "dft", "known_error": "In our tests its isomer shifts missed 17 measured ones by 0.02 mm/s on average, of a range of 0.7."}, "notes": ["The parameters are for atoms at rest. Velocities are for the γ ray of 86.5 keV. The coupling is eQVzz, for the ground level's tabulated quadrupole moment Q of +1270 mb (Stone, IAEA, INDC(NDS)-0833, 2021).", "The isomer shift is against a source in SmPd₃, from the density at the nucleus by a straight line that is fitted to the measured shifts of 17 sites. Thirteen of those sites are in closely related silicides, and none is in an oxide. In our tests on three metals, Vzz was 0.4 to 1.6 times the measured one.", "Spin–orbit coupling is left out, which can move the gradients at and beside Gd. In our tests it moved some heavy elements' by next to nothing, and Bi's in Bi₂Se₃ by over half.", "The gradients are those of the magnetic state, whose order, uneven filling of the orbitals or slight distortion can give a site a gradient or an asymmetry that the structure's symmetry forbids.", "The remaining notes are on the crystal's structure and ground state.", "The gap in r²SCAN+rVV10 is typically 20 to 30% too narrow, by our tests.", "r²SCAN+rVV10 can choose the wrong magnetic order, or give one to a crystal that really has none."], "caution": "The crystal's structure or ground state is in some doubt; see the notes after the results.", "structure": {"cell": {"a": 8.966, "b": 9.215, "c": 9.16, "alpha": 85.79, "beta": 90.29, "gamma": 85.33}, "sites": [["N", "2i", 0.123, 0.1668, 0.1643], ["N", "2i", 0.1362, 0.8778, 0.7256], ["H", "2i", 0.0175, 0.6623, 0.5309], ["H", "2i", 0.1318, 0.4013, 0.4108], ["H", "2i", 0.3063, 0.2451, 0.6777], ["H", "2i", 0.312, 0.5049, 0.5393], ["H", "2i", 0.3227, 0.6727, 0.0634], ["H", "2i", 0.3216, 0.585, 0.3331], ["H", "2i", 0.4016, 0.386, 0.4454], ["H", "2i", 0.4173, 0.6467, 0.9272], ["H", "2i", 0.438, 0.0229, 0.5818], ["H", "2i", 0.4598, 0.883, 0.183], ["H", "2i", 0.4918, 0.1443, 0.1], ["Gd", "2i", 0.0911, 0.6294, 0.8528], ["C", "2i", 0.0577, 0.2676, 0.8263], ["C", "2i", 0.0551, 0.999, 0.7598], ["C", "2i", 0.1027, 0.0278, 0.206], ["C", "2i", 0.1198, 0.1336, 0.755], ["C", "2i", 0.221, 0.7782, 0.3031], ["C", "2i", 0.2265, 0.9235, 0.2222], ["C", "2i", 0.259, 0.2076, 0.1325], ["C", "2i", 0.2581, 0.1408, 0.6878], ["C", "2i", 0.2714, 0.3687, 0.0988], ["C", "2i", 0.2709, 0.8854, 0.6662], ["C", "2i", 0.3323, 0.0175, 0.6367], ["C", "2i", 0.3516, 0.7425, 0.6306], ["C", "2i", 0.3656, 0.9644, 0.1764], ["C", "2i", 0.3838, 0.1083, 0.131], ["O", "2i", 0.0345, 0.3708, 0.3817], ["O", "2i", 0.0406, 0.7478, 0.0776], ["O", "2i", 0.1153, 0.3841, 0.7881], ["O", "2i", 0.1347, 0.7587, 0.404], ["O", "2i", 0.1472, 0.4477, 0.0758], ["O", "2i", 0.2928, 0.6269, 0.6768], ["O", "2i", 0.3129, 0.459, 0.4451], ["O", "2i", 0.3229, 0.6788, 0.2632], ["O", "2i", 0.3225, 0.696, 0.9579], ["O", "2i", 0.3965, 0.4152, 0.0968], ["O", "2i", 0.4678, 0.7486, 0.5574]], "relaxed_in": "r²SCAN+rVV10", "starting_structure": "a measured one from the Crystallography Open Database"}, "values": {"sites": {"Gd": {"isomer_shift_mm_per_s": 0.59, "quadrupole_coupling_mm_per_s": 2.91, "Vzz_1e21_V_per_m2": 6.6, "asymmetry": 0.4, "Vzz_axis": "at 50° to its shortest bond (to O)"}}}, "ground_state": {"method": "r²SCAN+rVV10", "program": "dft", "energy_above_hull_meV_per_atom": 159, "magnetic_order": "antiferromagnetic", "kind_of_order_is_decided_in_this_method": false}, "notes_on_the_results": {"notes": ["No hyperfine field is given, since in our tests at Eu and Gd its contact part was 3 to 8 times the whole measured field.", "The remaining notes are on the crystal's structure and ground state.", "The crystal's relaxation moved far from the starting structure.", "Its volume ends 6% smaller than in the measured structure from which it began. The calculation leaves out thermal and zero-point expansion.", "The magnetic order is undecided, since the lowest states are too close to rank with confidence."]}, "run_times": {"this_property": ["r²SCAN+rVV10 single point with electric field gradients (78 atoms, 54 k-points, spin-polarised): 5.1 min on 16 vCPUs (AMD EPYC)."]}}